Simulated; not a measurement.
{"formula": "NaLi4Pa3Se8", "space_group": "R-3m", "property": "orbital make-up of the electronic states", "method": {"name": "r²SCAN, with Löwdin's projections of the states", "program": "our DFT code", "known_error": "In our tests on 61 crystals, our DFT code and VASP agreed within 0.05 eV on a centre and 1 point on a share nine times in ten, but another choice of orbitals often changes a share by 10 to 60% of itself, and typically moves a centre by 0.1 eV, or by 0.3 for an early metal's d and 0.7 for a metal's p."}, "notes": ["Our DFT code projects the states on free atoms' orbitals, made orthogonal by Löwdin's method, and our own script averages over energy, so counts and shares are approximate.", "A shell's centre is the mean energy of the middle 80% of its filled states, over all its element's atoms, and its marks are the means around their 10% and 90% points. Its count includes its share of the bonds, so a formally empty shell has one too.", "Energies are from the Fermi level, and states are counted down to −12 eV, or −17 for Pa 6d and Se 4p. A shell may have gaps between its marks, so its centre is a mean and needn't be a level. Weight in a distant band can pull a mark far out, and the centre too.", "In reality the 5f states of Pa are much changed by spin–orbit coupling and by correlation, which are left out, so their figures are only a rough guide.", "Densities of states are of both spins, and are converged to about 5%, except beside narrow peaks and in dips. Those at the Fermi level are averaged over about 0.1 eV, so beside a steep edge they take in its tail.", "The rest of the states lies in shells that aren't named, such as most elements' outer s, or in no orbital, as between the atoms. Most metals' empty p shells aren't projected on, so their neighbours' counts and shares take in part of that weight.", "The d shell of Pa is wide enough to take in part of the neighbours' states, so its weight in the filled states and at the Fermi level can be too high.", "These states are calculated without spin–orbit coupling, which would split Se 4p.", "The remaining notes are on the crystal's structure and ground state.", "Few compounds of Pa have been made, so a missing competing phase is likelier than usual.", "A partly filled 5f shell has several states in r²SCAN, and a calculation can end in one that is up to 0.1 eV per atom above the lowest, with another gap and another ranking of the magnetic orders.", "r²SCAN puts the filled 5f levels of protactinium too high and the empty ones too low, which can close a gap, and then makes its magnetic order unreliable.", "r²SCAN can give a metal moments that are too large, or that the real one lacks, and can choose the wrong order."], "caution": "The crystal's structure or ground state is in some doubt; see the notes after the results.", "values": {"filled_shells": {"Pa 6d": {"electrons_per_atom": 2.4, "centre_eV": null, "lower_mark_eV": null, "upper_mark_eV": -2.1}, "Pa 5f": {"electrons_per_atom": 1.9, "centre_eV": -1.1, "lower_mark_eV": -3.4, "upper_mark_eV": -0.1}, "Se 4p": {"electrons_per_atom": 4.7, "centre_eV": -3.48, "lower_mark_eV": -4.8, "upper_mark_eV": -2.3}}, "states_at_the_fermi_level_per_eV_per_atom": 0.41, "mean_states_per_eV_per_atom_in_ranges_from_the_fermi_level": {"−1.5 to 0 eV": 0.17, "−0.3 to 0 eV": 0.84, "0 to 0.3 eV": 0.28, "0 to 1.5 eV": 1.13}, "shares_at_the_fermi_level_percent": {"Pa 5f": 65, "Pa 6d": 26, "Se 4p": 6, "the rest": 3}, "states_at_the_fermi_level_per_eV_per_atom_of_its_element": {"Pa 6d": 0.57, "Pa 5f": 1.41, "Se 4p": 0.049}}, "structure": {"cell": {"a": 8.211, "c": 19.577}, "sites": [["Na", "3a", 0, 0, 0], ["Li", "3b", 0, 0, 0.5], ["Li", "9d", 0.5, 0, 0.5], ["Pa", "9e", 0.5, 0, 0], ["Se", "6c", 0, 0, 0.2469], ["Se", "18h", 0.1624, 0.8376, 0.5819]], "relaxed_in": "r²SCAN", "starting_structure": "a calculated one from the Alexandria database"}, "ground_state": {"method": "r²SCAN", "program": "our DFT code", "energy_above_hull_meV_per_atom": 31, "magnetic_order": "ferromagnetic"}, "notes_on_the_results": {"notes": ["Part of Pa 6d lies far down, among the s bands, which pull its lower mark down to −13.5 eV, and can pull its centre too, which comes out at −4.95 eV, so neither is given as a value.", "Within 1.5 eV of the Fermi level the density of states, per eV and atom and averaged over about 0.1 eV, is highest (2.80) at +1.40 eV. Unaveraged, it is under 0.002, as in a gap or a very light band, from about −1.88 to −0.28 eV.", "The remaining notes are on the crystal's structure and ground state.", "The ground state's moments on protactinium are the spins alone, without the orbital moments that spin–orbit coupling brings. The real moments on protactinium, and their order, may be quite different, or they may vanish.", "Spin–orbit coupling takes the ground state's density of states at the Fermi level from 0.41 to 0.50 per eV per atom."]}, "run_times": {"this_property": ["Our DFT code, r²SCAN single point with density of states (16 atoms, 6×6×6 k-mesh, 10×10×10 k-mesh for the density of states, spin-polarised): 2.0 min on 16 vCPUs (Intel Xeon)."]}}